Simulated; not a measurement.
{"formula": "ScB2", "space_group": "P6/mmm", "property": "surface energy and work function", "of": {"face": "(1 0 -1 0)", "terminations": ["Sc, with B at 0.91 Å beneath it as cut", "B, with B at 0.91 Å beneath it as cut"]}, "method": {"name": "r²SCAN on a slab", "program": "dft", "known_error": "In our r²SCAN tests, work functions were 0.2 eV too low on average and up to 0.7 (37 faces of 16 crystals), and five elements' mean surface energies within 21% of measurement; compounds' are untested."}, "notes": ["The surface stress is rough: in our test on one face of a metal, it went from 0.8 to 1.9 N/m with the mesh and the thickness.", "The cut breaks 54.1 Sc–B (2.53 Å), 18.0 Sc–Sc (3.14 Å) and 9.0 B–B (1.81 Å) bonds per nm², for the two new faces together.", "The slab's two sides differ, so its energy and stress are their means, and any pair of numbers is in the order of the terminations.", "The slab is bare and stoichiometric. A learned potential (PET-OMat) chose its cut and starting positions, from which r²SCAN relaxed it, with its middle held. A reconstruction may have been missed, and no other thickness was tried."], "values": {"mean_surface_energy_J_per_m2": 3.33, "work_function_eV": [2.7, 4.82], "mean_tensile_surface_stress_averaged_over_directions_N_per_m": 0.2, "outer_atoms_move_out_from_slab_middle_A": [{"Sc": -0.07}, {"B": -0.34}]}, "measured": ["Measured on ScB2 (P6/mmm): work function 2.8 eV (Richardson value, stabilized emission, thermionic emission).", "Measured on ScB2 (P6/mmm): work function 2.9 eV (Richardson constant 4.6, thermionic emission).", "Measured on ScB2 (P6/mmm): work function 2.9 eV (298 K)."], "structure": {"cell": {"a": 3.142, "c": 3.526}, "sites": [["Sc", "1a", 0, 0, 0], ["B", "2d", "1/3", "2/3", 0.5]], "relaxed_in": "r²SCAN", "starting_structure": "a measured one from the Crystallography Open Database", "slab": {"atoms": 18, "thickness_A": 16.3, "surface_cell": {"a": 3.14, "b": 3.53, "gamma": 90.0}}}, "ground_state": {"method": "r²SCAN", "program": "dft", "energy_above_hull_meV_per_atom": 0, "magnetic_order": "none"}, "notes_on_the_results": {"notes": ["Another cut of this face gives 3.26 J/m²."]}, "run_times": {"this_property": ["The learned potential PET-OMat, first guess at the structure, which DFT may not use (3 atoms): 10 s on 4 vCPUs (AMD EPYC).", "The learned potential PET-OMat, screening and relaxations of candidate slabs, 3 runs (at most 112 atoms): from 21 s (1 face) to 91 s (12 faces) on 16 vCPUs, summing to 2.4 min.", "r²SCAN relaxation in a fixed cell, 4 runs (cell with vacuum): from 53 s (21 atoms, 144 k-points, 4 steps) to 1.9 min (36 atoms, 72 k-points, 5 steps) on 16 vCPUs, summing to 5.0 min.", "r²SCAN relaxation in a fixed cell (12 atoms, 144 k-points, cell with vacuum, 4 steps): 15 s on 4 vCPUs (AMD EPYC).", "r²SCAN single point, 5 runs: from 6 s (6 atoms, 3,420 k-points) to 56 s (36 atoms, 144 k-points, cell with vacuum) on 16 vCPUs, summing to 2.2 min.", "r²SCAN single point, 5 runs: from 4 s (3 atoms, 6,156 k-points) to 54 s (3 atoms, 10,044 k-points) on 4 vCPUs (Intel Xeon), summing to 2.2 min.", "Together these used 2.7 vCPU-hours.", "These runs were for 5 cuts of its faces together."]}}